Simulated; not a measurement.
{"material": "amorphous Sm₀.₆Ga₀.₄O₁.₅ on 4H-SiC", "family": "amorphous insulators on GaN and silicon carbide", "design": {"channel": "4H-SiC", "host": "Sm", "guest": "Ga", "share": 0.4, "nitrogen": 0}, "what": "one periodic stack of amorphous Sm₀.₆Ga₀.₄O₁.₅ and 4H-SiC(0001), with two interfaces", "formula": "Ga16Sm24C120H24O72Si120", "method": "Quenched from the melt with the learned potential PET-MAD, and partly relaxed in r²SCAN (our DFT code) with the channel's inner planes held. The barriers use this stack's line-up, HSE06 edges for the channel, and dielectric-dependent PBE0 edges for the vibrating glass. The channel is two mirrored halves, whose backs are capped with hydrogen and face each other across a gap.", "check_against_measurements": {"summary": "Barriers for holes were compared with 18 photoemission values from three groups, mostly of simple oxides on GaN. A change of insulator within one group's values was 0.63 eV off, against 1.03 eV for predicting no change, but among the metal oxides alone it was hardly better than predicting no change. Barriers for electrons failed the same check (1.6 eV off, no better than no change), and oxynitrides, the interface's own dipole and the other properties are unchecked.", "properties": {"barrier for holes": {"bar": "missed, with an error in a change of 0.63 eV, where 0.5 was allowed and predicting no change gives 1.03", "least_change_taken_as_resolved": "0.65 eV"}}, "failed": {"barrier for electrons": "an error in a change of 1.63 eV, against a bar of 0.50 and 1.60 for predicting no change"}}, "known_limit": "Against 12 measured cases on GaN and SiC, ten of this method's conduction edges were within about 0.8 eV, as often high as low. MgO's was about 3 eV too low, and that of an oxide of Al and Ti 1.5 eV too high. So a change in the barrier for electrons between insulators was no better than predicting none. Where our DFT code holds a lanthanide's 4f shell in the core, it uses pslibrary's PAW files with an added f projector. That projector was set by agreement with VASP, so a repeat in VASP isn't wholly independent.", "caveats": ["The learned potential treated Sm as Y. DFT has Sm with its 4f shell in the core, so the edges leave out any 4f levels.", "By our own rule, a cell is partly crystallised if its cations' strongest Bragg peak is over half a perfect crystal's. Glassy ones have 0.15 to 0.4 of it, and some lie between.", "The hybrid's gaps of these glasses can miss those of real films by about 2 eV either way. Silica's is 9.9 eV against a measured 8.9 (Afanas'ev and Stesmans, 2000), and MgO's barriers on GaN are 2.3 eV for holes and 0.1 for electrons, against a measured 1.2 and 2.8 (Supardan and colleagues, 2019)."], "quench_ps": 13.8, "partly_crystallised": false, "strongest_bragg_peak_of_the_cations": 0.313, "barriers_ev": {"electrons": 0.309, "holes": 1.859}, "r2scan_gap_at_one_k_point_ev": 3.008, "largest_force_left_ev_angstrom": 0.076, "structure_from_learned_potential": {"lattice_angstrom": [[9.228, 5.328, 0.0], [-9.228, 5.328, 0.0], [0.0, 0.0, 44.94]], "sites_fractional": [["Si", 0.9944, 0.5003, 0.6092], ["Si", 0.1688, 0.835, 0.6109], ["Si", 0.0036, 0.0066, 0.6112], ["Si", 0.1661, 0.3395, 0.6085], ["Si", 0.3334, 0.6691, 0.611], ["Si", 0.3317, 0.1668, 0.6086], ["Si", 0.4958, 0.4971, 0.6091], ["Si", 0.6692, 0.8325, 0.6124], ["Si", 0.5019, 0.0054, 0.6097], ["Si", 0.6656, 0.3393, 0.6083], ["Si", 0.8346, 0.6713, 0.611], ["Si", 0.8357, 0.17, 0.609], ["C", 0.1655, 0.6674, 0.5969], ["C", 0.3337, 0.0, 0.5959], ["C", 0.1673, 0.1715, 0.5957], ["C", 0.3327, 0.5048, 0.5953], ["C", 0.5021, 0.8366, 0.5978], ["C", 0.4978, 0.3323, 0.5949], ["C", 0.6665, 0.6671, 0.5964], ["C", 0.8338, 0.0009, 0.597], ["C", 0.6678, 0.1702, 0.5958], ["C", 0.8324, 0.5048, 0.5954], ["C", 0.0029, 0.8379, 0.5972], ["C", 0.9986, 0.3363, 0.595], ["Si", 0.1665, 0.6668, 0.5542], ["Si", 0.3332, 0.9996, 0.5537], ["Si", 0.1665, 0.1673, 0.5537], ["Si", 0.3332, 0.5012, 0.5536], ["Si", 0.5006, 0.8337, 0.5545], ["Si", 0.4995, 0.3331, 0.5533], ["Si", 0.6669, 0.667, 0.5543], ["Si", 0.8332, 0.9996, 0.5544], ["Si", 0.6667, 0.167, 0.5536], ["Si", 0.8331, 0.5012, 0.5536], ["Si", 0.0005, 0.8341, 0.5545], ["Si", 0.9997, 0.3338, 0.5533], ["C", 0.1667, 0.5, 0.5399], ["C", 0.3333, 0.8333, 0.5399], ["C", 0.1667, 1.0, 0.5399], ["C", 0.3333, 0.3333, 0.5399], ["C", 0.5, 0.6667, 0.5399], ["C", 0.5, 0.1667, 0.5399], ["C", 0.6667, 0.5, 0.5399], ["C", 0.8333, 0.8333, 0.5399], ["C", 0.6667, 1.0, 0.5399], ["C", 0.8333, 0.3333, 0.5399], ["C", 0.0, 0.6667, 0.5399], ["C", 0.0, 0.1667, 0.5399], ["Si", 0.1667, 0.5, 0.4977], ["Si", 0.3333, 0.8333, 0.4977], ["Si", 0.1667, 1.0, 0.4977], ["Si", 0.3333, 0.3333, 0.4977], ["Si", 0.5, 0.6667, 0.4977], ["Si", 0.5, 0.1667, 0.4977], ["Si", 0.6667, 0.5, 0.4977], ["Si", 0.8333, 0.8333, 0.4977], ["Si", 0.6667, 1.0, 0.4977], ["Si", 0.8333, 0.3333, 0.4977], ["Si", 0.0, 0.6667, 0.4977], ["Si", 0.0, 0.1667, 0.4977], ["C", 0.1667, 0.6667, 0.4837], ["C", 0.3333, 0.0, 0.4837], ["C", 0.1667, 0.1667, 0.4837], ["C", 0.3333, 0.5, 0.4837], ["C", 0.5, 0.8333, 0.4837], ["C", 0.5, 0.3333, 0.4837], ["C", 0.6667, 0.6667, 0.4837], ["C", 0.8333, 0.0, 0.4837], ["C", 0.6667, 0.1667, 0.4837], ["C", 0.8333, 0.5, 0.4837], ["C", 0.0, 0.8333, 0.4837], ["C", 0.0, 0.3333, 0.4837], ["Si", 0.1667, 0.6667, 0.4417], ["Si", 0.3333, 0.0, 0.4417], ["Si", 0.1667, 0.1667, 0.4417], ["Si", 0.3333, 0.5, 0.4417], ["Si", 0.5, 0.8333, 0.4417], ["Si", 0.5, 0.3333, 0.4417], ["Si", 0.6667, 0.6667, 0.4417], ["Si", 0.8333, 0.0, 0.4417], ["Si", 0.6667, 0.1667, 0.4417], ["Si", 0.8333, 0.5, 0.4417], ["Si", 0.0, 0.8333, 0.4417], ["Si", 0.0, 0.3333, 0.4417], ["C", 1.0, 0.5, 0.4278], ["C", 0.1667, 0.8333, 0.4278], ["C", 0.0, 0.0, 0.4278], ["C", 0.1667, 0.3333, 0.4278], ["C", 0.3333, 0.6667, 0.4278], ["C", 0.3333, 0.1667, 0.4278], ["C", 0.5, 0.5, 0.4278], ["C", 0.6667, 0.8333, 0.4278], ["C", 0.5, 1.0, 0.4278], ["C", 0.6667, 0.3333, 0.4278], ["C", 0.8333, 0.6667, 0.4278], ["C", 0.8333, 0.1667, 0.4278], ["Si", 1.0, 0.5, 0.3857], ["Si", 0.1667, 0.8333, 0.3857], ["Si", 0.0, 0.0, 0.3857], ["Si", 0.1667, 0.3333, 0.3857], ["Si", 0.3333, 0.6667, 0.3857], ["Si", 0.3333, 0.1667, 0.3857], ["Si", 0.5, 0.5, 0.3857], ["Si", 0.6667, 0.8333, 0.3857], ["Si", 0.5, 1.0, 0.3857], ["Si", 0.6667, 0.3333, 0.3857], ["Si", 0.8333, 0.6667, 0.3857], ["Si", 0.8333, 0.1667, 0.3857], ["C", 0.1667, 0.6667, 0.3717], ["C", 0.3333, 0.0, 0.3717], ["C", 0.1667, 0.1667, 0.3717], ["C", 0.3333, 0.5, 0.3717], ["C", 0.5, 0.8333, 0.3717], ["C", 0.5, 0.3333, 0.3717], ["C", 0.6667, 0.6667, 0.3717], ["C", 0.8333, 0.0, 0.3717], ["C", 0.6667, 0.1667, 0.3717], ["C", 0.8333, 0.5, 0.3717], ["C", 0.0, 0.8333, 0.3717], ["C", 0.0, 0.3333, 0.3717], ["H", 0.1667, 0.6667, 0.3478], ["H", 0.3333, 0.0, 0.3478], ["H", 0.1667, 0.1667, 0.3478], ["H", 0.3333, 0.5, 0.3478], ["H", 0.5, 0.8333, 0.3478], ["H", 0.5, 0.3333, 0.3478], ["H", 0.6667, 0.6667, 0.3478], ["H", 0.8333, 0.0, 0.3478], ["H", 0.6667, 0.1667, 0.3478], ["H", 0.8333, 0.5, 0.3478], ["H", 0.0, 0.8333, 0.3478], ["H", 0.0, 0.3333, 0.3478], ["Si", 0.9963, 0.4996, 0.9998], ["Si", 0.167, 0.8343, 0.0012], ["Si", 0.9973, 0.9985, 1.0], ["Si", 0.1644, 0.3361, 0.9982], ["Si", 0.331, 0.6666, 0.9997], ["Si", 0.3289, 0.1637, 0.0012], ["Si", 0.4937, 0.497, 0.0002], ["Si", 0.6647, 0.8317, 0.9989], ["Si", 0.4985, 0.0017, 0.9991], ["Si", 0.6654, 0.3417, 0.9999], ["Si", 0.8388, 0.6709, 0.0028], ["Si", 0.8306, 0.1676, 0.9981], ["C", 0.1651, 0.6664, 0.0138], ["C", 0.3335, 0.9994, 0.0145], ["C", 0.1627, 0.1685, 0.0131], ["C", 0.3296, 0.5003, 0.0138], ["C", 0.4989, 0.834, 0.0128], ["C", 0.4957, 0.3326, 0.0144], ["C", 0.6649, 0.6655, 0.0135], ["C", 0.8304, 0.9999, 0.0129], ["C", 0.6651, 0.1698, 0.0126], ["C", 0.8336, 0.5017, 0.015], ["C", 0.0034, 0.8379, 0.0155], ["C", 0.9977, 0.3326, 0.013], ["Si", 0.1664, 0.6664, 0.056], ["Si", 0.3337, 0.9999, 0.0563], ["Si", 0.1657, 0.1675, 0.0557], ["Si", 0.3322, 0.4998, 0.0559], ["Si", 0.4998, 0.8335, 0.0556], ["Si", 0.4994, 0.3333, 0.0562], ["Si", 0.666, 0.6665, 0.0559], ["Si", 0.8327, 0.0001, 0.0555], ["Si", 0.6665, 0.1672, 0.0554], ["Si", 0.8334, 0.4998, 0.0565], ["Si", 0.001, 0.8346, 0.0568], ["Si", 0.9996, 0.3329, 0.0555], ["C", 0.1667, 0.5, 0.0699], ["C", 0.3333, 0.8333, 0.0699], ["C", 0.1667, 1.0, 0.0699], ["C", 0.3333, 0.3333, 0.0699], ["C", 0.5, 0.6667, 0.0699], ["C", 0.5, 0.1667, 0.0699], ["C", 0.6667, 0.5, 0.0699], ["C", 0.8333, 0.8333, 0.0699], ["C", 0.6667, 1.0, 0.0699], ["C", 0.8333, 0.3333, 0.0699], ["C", 0.0, 0.6667, 0.0699], ["C", 0.0, 0.1667, 0.0699], ["Si", 0.1667, 0.5, 0.1121], ["Si", 0.3333, 0.8333, 0.1121], ["Si", 0.1667, 1.0, 0.1121], ["Si", 0.3333, 0.3333, 0.1121], ["Si", 0.5, 0.6667, 0.1121], ["Si", 0.5, 0.1667, 0.1121], ["Si", 0.6667, 0.5, 0.1121], ["Si", 0.8333, 0.8333, 0.1121], ["Si", 0.6667, 1.0, 0.1121], ["Si", 0.8333, 0.3333, 0.1121], ["Si", 0.0, 0.6667, 0.1121], ["Si", 0.0, 0.1667, 0.1121], ["C", 0.1667, 0.6667, 0.1261], ["C", 0.3333, 0.0, 0.1261], ["C", 0.1667, 0.1667, 0.1261], ["C", 0.3333, 0.5, 0.1261], ["C", 0.5, 0.8333, 0.1261], ["C", 0.5, 0.3333, 0.1261], ["C", 0.6667, 0.6667, 0.1261], ["C", 0.8333, 0.0, 0.1261], ["C", 0.6667, 0.1667, 0.1261], ["C", 0.8333, 0.5, 0.1261], ["C", 0.0, 0.8333, 0.1261], ["C", 0.0, 0.3333, 0.1261], ["Si", 0.1667, 0.6667, 0.1681], ["Si", 0.3333, 0.0, 0.1681], ["Si", 0.1667, 0.1667, 0.1681], ["Si", 0.3333, 0.5, 0.1681], ["Si", 0.5, 0.8333, 0.1681], ["Si", 0.5, 0.3333, 0.1681], ["Si", 0.6667, 0.6667, 0.1681], ["Si", 0.8333, 0.0, 0.1681], ["Si", 0.6667, 0.1667, 0.1681], ["Si", 0.8333, 0.5, 0.1681], ["Si", 0.0, 0.8333, 0.1681], ["Si", 0.0, 0.3333, 0.1681], ["C", 1.0, 0.5, 0.182], ["C", 0.1667, 0.8333, 0.182], ["C", 0.0, 0.0, 0.182], ["C", 0.1667, 0.3333, 0.182], ["C", 0.3333, 0.6667, 0.182], ["C", 0.3333, 0.1667, 0.182], ["C", 0.5, 0.5, 0.182], ["C", 0.6667, 0.8333, 0.182], ["C", 0.5, 1.0, 0.182], ["C", 0.6667, 0.3333, 0.182], ["C", 0.8333, 0.6667, 0.182], ["C", 0.8333, 0.1667, 0.182], ["Si", 1.0, 0.5, 0.2241], ["Si", 0.1667, 0.8333, 0.2241], ["Si", 0.0, 0.0, 0.2241], ["Si", 0.1667, 0.3333, 0.2241], ["Si", 0.3333, 0.6667, 0.2241], ["Si", 0.3333, 0.1667, 0.2241], ["Si", 0.5, 0.5, 0.2241], ["Si", 0.6667, 0.8333, 0.2241], ["Si", 0.5, 1.0, 0.2241], ["Si", 0.6667, 0.3333, 0.2241], ["Si", 0.8333, 0.6667, 0.2241], ["Si", 0.8333, 0.1667, 0.2241], ["C", 0.1667, 0.6667, 0.2381], ["C", 0.3333, 0.0, 0.2381], ["C", 0.1667, 0.1667, 0.2381], ["C", 0.3333, 0.5, 0.2381], ["C", 0.5, 0.8333, 0.2381], ["C", 0.5, 0.3333, 0.2381], ["C", 0.6667, 0.6667, 0.2381], ["C", 0.8333, 0.0, 0.2381], ["C", 0.6667, 0.1667, 0.2381], ["C", 0.8333, 0.5, 0.2381], ["C", 0.0, 0.8333, 0.2381], ["C", 0.0, 0.3333, 0.2381], ["H", 0.1667, 0.6667, 0.262], ["H", 0.3333, 0.0, 0.262], ["H", 0.1667, 0.1667, 0.262], ["H", 0.3333, 0.5, 0.262], ["H", 0.5, 0.8333, 0.262], ["H", 0.5, 0.3333, 0.262], ["H", 0.6667, 0.6667, 0.262], ["H", 0.8333, 0.0, 0.262], ["H", 0.6667, 0.1667, 0.262], ["H", 0.8333, 0.5, 0.262], ["H", 0.0, 0.8333, 0.262], ["H", 0.0, 0.3333, 0.262], ["O", 0.3367, 0.6736, 0.6482], ["Sm", 0.4631, 0.4452, 0.8626], ["O", 0.8387, 0.1861, 0.646], ["Sm", 0.5044, 0.6306, 0.6764], ["O", 0.4733, 0.4415, 0.8127], ["Ga", 0.351, 0.0308, 0.6707], ["O", 0.1279, 0.6572, 0.8427], ["O", 0.1473, 0.3657, 0.8142], ["O", 0.6642, 0.024, 0.91], ["O", 0.5375, 0.4493, 0.9066], ["O", 0.8308, 0.8228, 0.7762], ["O", 0.3805, 0.0001, 0.7933], ["Sm", 0.3978, 0.0335, 0.7407], ["O", 0.8597, 0.2818, 0.7685], ["O", 0.1915, 0.8418, 0.648], ["O", 0.4478, 0.1641, 0.918], ["Sm", 0.6103, 0.0437, 0.7977], ["Sm", 0.8054, 0.5149, 0.6821], ["O", 0.947, 0.0815, 0.8869], ["O", 0.6363, 0.5521, 0.6992], ["O", 0.3239, 0.6617, 0.9625], ["Sm", 0.4855, 0.3882, 0.7302], ["O", 0.6641, 0.2826, 0.8148], ["O", 0.6859, 0.2531, 0.8821], ["O", 0.38, 0.6035, 0.8462], ["Sm", 0.1443, 0.4666, 0.8595], ["O", 0.3406, 0.8749, 0.9091], ["O", 0.073, 0.0259, 0.7083], ["Ga", 0.9366, 0.9997, 0.7989], ["O", 0.699, 0.7765, 0.905], ["O", 0.5779, 0.2784, 0.7587], ["O", 0.3988, 0.1709, 0.7013], ["O", 0.6679, 0.3419, 0.6451], ["Sm", 0.3925, 0.2103, 0.8037], ["Sm", 0.7952, 0.1173, 0.8633], ["Ga", 0.9281, 0.7386, 0.7519], ["O", 0.3145, 0.1467, 0.9654], ["O", 0.4818, 0.4895, 0.9639], ["O", 0.8437, 0.6765, 0.6475], ["Sm", 0.4909, 0.8191, 0.9285], ["O", 0.1536, 0.5584, 0.9054], ["Ga", 0.0215, 0.3714, 0.6683], ["Sm", 0.8442, 0.0052, 0.9296], ["O", 0.6607, 0.8247, 0.962], ["O", 0.1832, 0.465, 0.7585], ["O", 0.9797, 0.493, 0.646], ["O", 0.474, 0.4762, 0.6441], ["Sm", 0.3535, 0.5413, 0.7945], ["O", 0.817, 0.0535, 0.8162], ["Sm", 0.3419, 0.3079, 0.93], ["Sm", 0.8247, 0.1437, 0.7254], ["Sm", 0.5968, 0.7933, 0.7466], ["O", 0.3218, 0.8895, 0.6989], ["O", 0.7305, 0.537, 0.8517], ["Sm", 0.4561, 0.0685, 0.8748], ["O", 0.3247, 0.4155, 0.7033], ["O", 0.918, 0.7054, 0.7125], ["O", 0.1708, 0.3511, 0.9606], ["Ga", 0.7633, 0.384, 0.851], ["O", 0.2472, 0.941, 0.8561], ["O", 0.1115, 0.8876, 0.7621], ["O", 0.9145, 0.3476, 0.8501], ["O", 0.6705, 0.3678, 0.9642], ["Ga", 0.5336, 0.7842, 0.838], ["O", 0.3911, 0.2175, 0.8527], ["O", 0.8231, 0.1627, 0.9615], ["O", 0.5955, 0.0083, 0.7495], ["O", 0.9888, 0.9818, 0.9632], ["O", 0.0122, 0.0191, 0.6475], ["Ga", 0.8024, 0.7348, 0.8737], ["O", 0.3019, 0.1929, 0.7574], ["Ga", 0.6808, 0.1906, 0.6622], ["O", 0.246, 0.3256, 0.8855], ["O", 0.4116, 0.6891, 0.7171], ["Ga", 0.0388, 0.3111, 0.7808], ["Ga", 0.2366, 0.5117, 0.7199], ["O", 0.7535, 0.917, 0.7123], ["Sm", 0.1184, 0.7511, 0.8857], ["O", 0.1204, 0.5509, 0.6944], ["Ga", 0.0098, 0.8324, 0.9421], ["Sm", 0.8804, 0.8621, 0.6824], ["Sm", 0.6942, 0.6191, 0.8043], ["Ga", 0.7541, 0.3704, 0.7774], ["O", 0.5153, 0.7878, 0.7959], ["O", 0.9979, 0.4983, 0.9636], ["O", 0.5098, 0.0309, 0.6478], ["Sm", 0.6808, 0.605, 0.9362], ["O", 0.3189, 0.1505, 0.6449], ["O", 0.9033, 0.6982, 0.9102], ["O", 0.1463, 0.9703, 0.9144], ["O", 0.1536, 0.3436, 0.6449], ["O", 0.4894, 0.9989, 0.9619], ["Sm", 0.139, 0.0784, 0.8667], ["Ga", 0.1172, 0.061, 0.7473], ["Sm", 0.6699, 0.218, 0.9321], ["O", 0.1178, 0.0509, 0.8146], ["O", 0.8507, 0.5729, 0.778], ["Sm", 0.1481, 0.8414, 0.8157], ["O", 0.681, 0.7451, 0.8427], ["O", 0.9946, 0.1262, 0.7639], ["Sm", 0.1965, 0.2103, 0.6788], ["O", 0.1686, 0.8417, 0.9639], ["O", 0.5605, 0.9636, 0.8474], ["O", 0.7565, 0.277, 0.6976], ["O", 0.0236, 0.2637, 0.6995], ["Ga", 0.235, 0.7266, 0.6752], ["O", 0.9763, 0.8302, 0.8545], ["Ga", 0.3163, 0.9984, 0.9387], ["O", 0.6735, 0.8204, 0.6487], ["O", 0.8628, 0.6872, 0.967], ["O", 0.5366, 0.572, 0.7624], ["Ga", 0.1515, 0.5089, 0.9437]]}, "structure_after_r2scan": {"lattice_angstrom": [[9.228, 5.328, 0.0], [-9.228, 5.328, 0.0], [0.0, 0.0, 44.94]], "sites_fractional": [["Si", 0.9962, 0.4983, 0.6083], ["Si", 0.1677, 0.8324, 0.6098], ["Si", 0.0034, 0.0034, 0.6106], ["Si", 0.168, 0.3363, 0.6082], ["Si", 0.3327, 0.6661, 0.6101], ["Si", 0.3331, 0.164, 0.6082], ["Si", 0.4976, 0.4965, 0.6097], ["Si", 0.6692, 0.8298, 0.6114], ["Si", 0.5026, 0.0016, 0.6088], ["Si", 0.6656, 0.3353, 0.6083], ["Si", 0.8344, 0.6668, 0.6099], ["Si", 0.8368, 0.168, 0.6086], ["C", 0.1657, 0.6655, 0.5961], ["C", 0.3344, 0.9974, 0.5953], ["C", 0.1682, 0.1687, 0.5954], ["C", 0.3338, 0.5022, 0.5952], ["C", 0.5018, 0.8335, 0.5971], ["C", 0.4988, 0.3313, 0.595], ["C", 0.667, 0.6647, 0.5959], ["C", 0.8342, 0.9995, 0.5966], ["C", 0.6685, 0.1675, 0.5955], ["C", 0.8325, 0.5006, 0.595], ["C", 0.0023, 0.8352, 0.5965], ["C", 0.0002, 0.334, 0.5947], ["Si", 0.1665, 0.6664, 0.5538], ["Si", 0.3334, 0.9991, 0.5535], ["Si", 0.1668, 0.167, 0.5537], ["Si", 0.3336, 0.5007, 0.5537], ["Si", 0.5005, 0.8331, 0.5543], ["Si", 0.4998, 0.3332, 0.5535], ["Si", 0.6667, 0.6663, 0.5542], ["Si", 0.8333, 0.9995, 0.5542], ["Si", 0.6669, 0.1666, 0.5535], ["Si", 0.8329, 0.5003, 0.5534], ["Si", 0.0004, 0.8338, 0.5542], ["Si", 0.9999, 0.3334, 0.5532], ["C", 0.1667, 0.5, 0.5399], ["C", 0.3333, 0.8333, 0.5399], ["C", 0.1667, 1.0, 0.5399], ["C", 0.3333, 0.3333, 0.5399], ["C", 0.5, 0.6667, 0.5399], ["C", 0.5, 0.1667, 0.5399], ["C", 0.6667, 0.5, 0.5399], ["C", 0.8333, 0.8333, 0.5399], ["C", 0.6667, 1.0, 0.5399], ["C", 0.8333, 0.3333, 0.5399], ["C", 0.0, 0.6667, 0.5399], ["C", 0.0, 0.1667, 0.5399], ["Si", 0.1667, 0.5, 0.4977], ["Si", 0.3333, 0.8333, 0.4977], ["Si", 0.1667, 1.0, 0.4977], ["Si", 0.3333, 0.3333, 0.4977], ["Si", 0.5, 0.6667, 0.4977], ["Si", 0.5, 0.1667, 0.4977], ["Si", 0.6667, 0.5, 0.4977], ["Si", 0.8333, 0.8333, 0.4977], ["Si", 0.6667, 1.0, 0.4977], ["Si", 0.8333, 0.3333, 0.4977], ["Si", 0.0, 0.6667, 0.4977], ["Si", 0.0, 0.1667, 0.4977], ["C", 0.1667, 0.6667, 0.4837], ["C", 0.3333, 0.0, 0.4837], ["C", 0.1667, 0.1667, 0.4837], ["C", 0.3333, 0.5, 0.4837], ["C", 0.5, 0.8333, 0.4837], ["C", 0.5, 0.3333, 0.4837], ["C", 0.6667, 0.6667, 0.4837], ["C", 0.8333, 0.0, 0.4837], ["C", 0.6667, 0.1667, 0.4837], ["C", 0.8333, 0.5, 0.4837], ["C", 0.0, 0.8333, 0.4837], ["C", 0.0, 0.3333, 0.4837], ["Si", 0.1667, 0.6667, 0.4417], ["Si", 0.3333, 0.0, 0.4417], ["Si", 0.1667, 0.1667, 0.4417], ["Si", 0.3333, 0.5, 0.4417], ["Si", 0.5, 0.8333, 0.4417], ["Si", 0.5, 0.3333, 0.4417], ["Si", 0.6667, 0.6667, 0.4417], ["Si", 0.8333, 0.0, 0.4417], ["Si", 0.6667, 0.1667, 0.4417], ["Si", 0.8333, 0.5, 0.4417], ["Si", 0.0, 0.8333, 0.4417], ["Si", 0.0, 0.3333, 0.4417], ["C", 1.0, 0.5, 0.4278], ["C", 0.1667, 0.8333, 0.4278], ["C", 0.0, 0.0, 0.4278], ["C", 0.1667, 0.3333, 0.4278], ["C", 0.3333, 0.6667, 0.4278], ["C", 0.3333, 0.1667, 0.4278], ["C", 0.5, 0.5, 0.4278], ["C", 0.6667, 0.8333, 0.4278], ["C", 0.5, 1.0, 0.4278], ["C", 0.6667, 0.3333, 0.4278], ["C", 0.8333, 0.6667, 0.4278], ["C", 0.8333, 0.1667, 0.4278], ["Si", 1.0, 0.5, 0.3857], ["Si", 0.1667, 0.8333, 0.3857], ["Si", 0.0, 0.0, 0.3857], ["Si", 0.1667, 0.3333, 0.3857], ["Si", 0.3333, 0.6667, 0.3857], ["Si", 0.3333, 0.1667, 0.3857], ["Si", 0.5, 0.5, 0.3857], ["Si", 0.6667, 0.8333, 0.3857], ["Si", 0.5, 1.0, 0.3857], ["Si", 0.6667, 0.3333, 0.3857], ["Si", 0.8333, 0.6667, 0.3857], ["Si", 0.8333, 0.1667, 0.3857], ["C", 0.1667, 0.6667, 0.3717], ["C", 0.3333, 0.0, 0.3717], ["C", 0.1667, 0.1667, 0.3717], ["C", 0.3333, 0.5, 0.3717], ["C", 0.5, 0.8333, 0.3717], ["C", 0.5, 0.3333, 0.3717], ["C", 0.6667, 0.6667, 0.3717], ["C", 0.8333, 0.0, 0.3717], ["C", 0.6667, 0.1667, 0.3717], ["C", 0.8333, 0.5, 0.3717], ["C", 0.0, 0.8333, 0.3717], ["C", 0.0, 0.3333, 0.3717], ["H", 0.1667, 0.6667, 0.3478], ["H", 0.3333, 0.0, 0.3478], ["H", 0.1667, 0.1667, 0.3478], ["H", 0.3333, 0.5, 0.3478], ["H", 0.5, 0.8333, 0.3478], ["H", 0.5, 0.3333, 0.3478], ["H", 0.6667, 0.6667, 0.3478], ["H", 0.8333, 0.0, 0.3478], ["H", 0.6667, 0.1667, 0.3478], ["H", 0.8333, 0.5, 0.3478], ["H", 0.0, 0.8333, 0.3478], ["H", 0.0, 0.3333, 0.3478], ["Si", 0.9959, 0.4978, 0.0002], ["Si", 0.1678, 0.8331, 0.0014], ["Si", 0.9994, 0.9986, 0.0013], ["Si", 0.1645, 0.3335, 0.9994], ["Si", 0.3307, 0.6649, 0.0003], ["Si", 0.3308, 0.1617, 0.0022], ["Si", 0.492, 0.4951, 0.0004], ["Si", 0.6657, 0.8302, 0.9993], ["Si", 0.499, 0.9998, 0.9995], ["Si", 0.665, 0.3423, 0.0004], ["Si", 0.8424, 0.6704, 0.0022], ["Si", 0.8314, 0.1675, 0.9988], ["C", 0.1647, 0.6652, 0.014], ["C", 0.334, 0.9971, 0.0151], ["C", 0.1649, 0.1676, 0.0139], ["C", 0.3295, 0.4993, 0.0145], ["C", 0.4997, 0.8324, 0.013], ["C", 0.4956, 0.3319, 0.0149], ["C", 0.6667, 0.6638, 0.013], ["C", 0.8312, 0.9993, 0.0133], ["C", 0.6653, 0.1696, 0.0126], ["C", 0.8344, 0.5012, 0.0152], ["C", 0.0043, 0.8369, 0.0158], ["C", 0.998, 0.3317, 0.0136], ["Si", 0.1662, 0.6662, 0.056], ["Si", 0.3337, 0.9992, 0.0565], ["Si", 0.1661, 0.1673, 0.0561], ["Si", 0.3322, 0.4995, 0.0561], ["Si", 0.4999, 0.8331, 0.0556], ["Si", 0.4993, 0.3331, 0.0563], ["Si", 0.6664, 0.6659, 0.0557], ["Si", 0.8327, 1.0, 0.0557], ["Si", 0.6663, 0.1673, 0.0553], ["Si", 0.8337, 0.4999, 0.0565], ["Si", 0.0011, 0.8341, 0.0569], ["Si", 0.9996, 0.3328, 0.0557], ["C", 0.1667, 0.5, 0.0699], ["C", 0.3333, 0.8333, 0.0699], ["C", 0.1667, 1.0, 0.0699], ["C", 0.3333, 0.3333, 0.0699], ["C", 0.5, 0.6667, 0.0699], ["C", 0.5, 0.1667, 0.0699], ["C", 0.6667, 0.5, 0.0699], ["C", 0.8333, 0.8333, 0.0699], ["C", 0.6667, 1.0, 0.0699], ["C", 0.8333, 0.3333, 0.0699], ["C", 0.0, 0.6667, 0.0699], ["C", 0.0, 0.1667, 0.0699], ["Si", 0.1667, 0.5, 0.1121], ["Si", 0.3333, 0.8333, 0.1121], ["Si", 0.1667, 1.0, 0.1121], ["Si", 0.3333, 0.3333, 0.1121], ["Si", 0.5, 0.6667, 0.1121], ["Si", 0.5, 0.1667, 0.1121], ["Si", 0.6667, 0.5, 0.1121], ["Si", 0.8333, 0.8333, 0.1121], ["Si", 0.6667, 1.0, 0.1121], ["Si", 0.8333, 0.3333, 0.1121], ["Si", 0.0, 0.6667, 0.1121], ["Si", 0.0, 0.1667, 0.1121], ["C", 0.1667, 0.6667, 0.1261], ["C", 0.3333, 0.0, 0.1261], ["C", 0.1667, 0.1667, 0.1261], ["C", 0.3333, 0.5, 0.1261], ["C", 0.5, 0.8333, 0.1261], ["C", 0.5, 0.3333, 0.1261], ["C", 0.6667, 0.6667, 0.1261], ["C", 0.8333, 0.0, 0.1261], ["C", 0.6667, 0.1667, 0.1261], ["C", 0.8333, 0.5, 0.1261], ["C", 0.0, 0.8333, 0.1261], ["C", 0.0, 0.3333, 0.1261], ["Si", 0.1667, 0.6667, 0.1681], ["Si", 0.3333, 0.0, 0.1681], ["Si", 0.1667, 0.1667, 0.1681], ["Si", 0.3333, 0.5, 0.1681], ["Si", 0.5, 0.8333, 0.1681], ["Si", 0.5, 0.3333, 0.1681], ["Si", 0.6667, 0.6667, 0.1681], ["Si", 0.8333, 0.0, 0.1681], ["Si", 0.6667, 0.1667, 0.1681], ["Si", 0.8333, 0.5, 0.1681], ["Si", 0.0, 0.8333, 0.1681], ["Si", 0.0, 0.3333, 0.1681], ["C", 1.0, 0.5, 0.182], ["C", 0.1667, 0.8333, 0.182], ["C", 0.0, 0.0, 0.182], ["C", 0.1667, 0.3333, 0.182], ["C", 0.3333, 0.6667, 0.182], ["C", 0.3333, 0.1667, 0.182], ["C", 0.5, 0.5, 0.182], ["C", 0.6667, 0.8333, 0.182], ["C", 0.5, 1.0, 0.182], ["C", 0.6667, 0.3333, 0.182], ["C", 0.8333, 0.6667, 0.182], ["C", 0.8333, 0.1667, 0.182], ["Si", 1.0, 0.5, 0.2241], ["Si", 0.1667, 0.8333, 0.2241], ["Si", 0.0, 0.0, 0.2241], ["Si", 0.1667, 0.3333, 0.2241], ["Si", 0.3333, 0.6667, 0.2241], ["Si", 0.3333, 0.1667, 0.2241], ["Si", 0.5, 0.5, 0.2241], ["Si", 0.6667, 0.8333, 0.2241], ["Si", 0.5, 1.0, 0.2241], ["Si", 0.6667, 0.3333, 0.2241], ["Si", 0.8333, 0.6667, 0.2241], ["Si", 0.8333, 0.1667, 0.2241], ["C", 0.1667, 0.6667, 0.2381], ["C", 0.3333, 0.0, 0.2381], ["C", 0.1667, 0.1667, 0.2381], ["C", 0.3333, 0.5, 0.2381], ["C", 0.5, 0.8333, 0.2381], ["C", 0.5, 0.3333, 0.2381], ["C", 0.6667, 0.6667, 0.2381], ["C", 0.8333, 0.0, 0.2381], ["C", 0.6667, 0.1667, 0.2381], ["C", 0.8333, 0.5, 0.2381], ["C", 0.0, 0.8333, 0.2381], ["C", 0.0, 0.3333, 0.2381], ["H", 0.1667, 0.6667, 0.262], ["H", 0.3333, 0.0, 0.262], ["H", 0.1667, 0.1667, 0.262], ["H", 0.3333, 0.5, 0.262], ["H", 0.5, 0.8333, 0.262], ["H", 0.5, 0.3333, 0.262], ["H", 0.6667, 0.6667, 0.262], ["H", 0.8333, 0.0, 0.262], ["H", 0.6667, 0.1667, 0.262], ["H", 0.8333, 0.5, 0.262], ["H", 0.0, 0.8333, 0.262], ["H", 0.0, 0.3333, 0.262], ["O", 0.3305, 0.6674, 0.6471], ["Sm", 0.4678, 0.4486, 0.863], ["O", 0.8416, 0.1862, 0.6459], ["Sm", 0.5008, 0.6386, 0.6784], ["O", 0.4662, 0.4304, 0.8131], ["Ga", 0.3494, 0.0133, 0.6687], ["O", 0.0933, 0.6289, 0.8451], ["O", 0.148, 0.3284, 0.8151], ["O", 0.6616, 0.0232, 0.9102], ["O", 0.5441, 0.4383, 0.9079], ["O", 0.8412, 0.7956, 0.7763], ["O", 0.382, 0.9814, 0.7948], ["Sm", 0.3859, 0.0011, 0.7398], ["O", 0.8432, 0.243, 0.7726], ["O", 0.1857, 0.8351, 0.6471], ["O", 0.4546, 0.1579, 0.9187], ["Sm", 0.6197, 0.0376, 0.7958], ["Sm", 0.8188, 0.5074, 0.6819], ["O", 0.9587, 0.0986, 0.8879], ["O", 0.6532, 0.569, 0.6993], ["O", 0.321, 0.6564, 0.9633], ["Sm", 0.4978, 0.3732, 0.7277], ["O", 0.6712, 0.3248, 0.8135], ["O", 0.694, 0.2532, 0.8802], ["O", 0.358, 0.5923, 0.8434], ["Sm", 0.1322, 0.4378, 0.8596], ["O", 0.3367, 0.8663, 0.9102], ["O", 0.0556, 0.0149, 0.7104], ["Ga", 0.9312, 0.9522, 0.8053], ["O", 0.6867, 0.7733, 0.9027], ["O", 0.5795, 0.2509, 0.7585], ["O", 0.3943, 0.148, 0.6995], ["O", 0.6674, 0.3327, 0.6449], ["Sm", 0.3888, 0.1998, 0.8019], ["Sm", 0.7866, 0.0983, 0.8627], ["Ga", 0.942, 0.7238, 0.7506], ["O", 0.3195, 0.1402, 0.9667], ["O", 0.474, 0.4872, 0.9643], ["O", 0.8448, 0.6658, 0.646], ["Sm", 0.4916, 0.8048, 0.927], ["O", 0.1508, 0.5403, 0.9071], ["Ga", 0.0235, 0.3628, 0.6667], ["Sm", 0.8505, 0.0096, 0.9307], ["O", 0.664, 0.8213, 0.9624], ["O", 0.15, 0.4213, 0.7586], ["O", 0.9864, 0.4917, 0.6451], ["O", 0.4811, 0.4821, 0.6449], ["Sm", 0.3452, 0.5233, 0.7909], ["O", 0.8137, 0.0211, 0.8168], ["Sm", 0.3361, 0.2947, 0.9305], ["Sm", 0.8272, 0.1234, 0.7252], ["Sm", 0.6067, 0.7703, 0.7478], ["O", 0.3242, 0.8686, 0.696], ["O", 0.7531, 0.5438, 0.8559], ["Sm", 0.4518, 0.0568, 0.8747], ["O", 0.329, 0.4082, 0.7035], ["O", 0.9398, 0.7006, 0.7111], ["O", 0.1661, 0.3421, 0.9619], ["Ga", 0.7777, 0.3874, 0.8499], ["O", 0.2248, 0.9176, 0.8579], ["O", 0.1256, 0.8751, 0.7598], ["O", 0.9036, 0.3213, 0.8426], ["O", 0.6681, 0.3748, 0.965], ["Ga", 0.522, 0.7661, 0.8361], ["O", 0.3878, 0.2075, 0.853], ["O", 0.8262, 0.165, 0.9623], ["O", 0.5931, 0.9861, 0.7483], ["O", 0.9957, 0.986, 0.9646], ["O", 0.0122, 0.0131, 0.6467], ["Ga", 0.7959, 0.7352, 0.8718], ["O", 0.2995, 0.1827, 0.7547], ["Ga", 0.6785, 0.1813, 0.6622], ["O", 0.2481, 0.3244, 0.8853], ["O", 0.3911, 0.6571, 0.7263], ["Ga", 0.0239, 0.2679, 0.784], ["Ga", 0.2157, 0.4789, 0.7206], ["O", 0.7307, 0.8954, 0.708], ["Sm", 0.1134, 0.7284, 0.8892], ["O", 0.1154, 0.5385, 0.6939], ["Ga", 0.0207, 0.8466, 0.9428], ["Sm", 0.8743, 0.8443, 0.6812], ["Sm", 0.7013, 0.585, 0.8052], ["Ga", 0.7603, 0.3569, 0.7756], ["O", 0.5158, 0.776, 0.7947], ["O", 0.9947, 0.493, 0.9638], ["O", 0.5116, 0.0223, 0.6469], ["Sm", 0.6808, 0.6078, 0.9377], ["O", 0.3235, 0.1428, 0.6442], ["O", 0.91, 0.7294, 0.9083], ["O", 0.1585, 0.9862, 0.9161], ["O", 0.1572, 0.3385, 0.6445], ["O", 0.4903, 0.9941, 0.9625], ["Sm", 0.1409, 0.0788, 0.8648], ["Ga", 0.1111, 0.0451, 0.7493], ["Sm", 0.6833, 0.2325, 0.9314], ["O", 0.1336, 0.039, 0.8109], ["O", 0.8715, 0.5556, 0.7739], ["Sm", 0.1505, 0.8225, 0.8141], ["O", 0.646, 0.6997, 0.8436], ["O", 0.9781, 0.0904, 0.7657], ["Sm", 0.1975, 0.196, 0.6793], ["O", 0.1714, 0.8394, 0.9641], ["O", 0.5491, 0.9418, 0.8472], ["O", 0.749, 0.2618, 0.6981], ["O", 0.0317, 0.2675, 0.6995], ["Ga", 0.2173, 0.7087, 0.673], ["O", 0.9376, 0.8467, 0.8431], ["Ga", 0.3261, 0.9953, 0.9405], ["O", 0.6728, 0.8187, 0.6474], ["O", 0.8764, 0.6891, 0.9665], ["O", 0.5451, 0.543, 0.7631], ["Ga", 0.1511, 0.5, 0.946]]}, "definitions": "The barrier for holes is the channel's valence edge less the insulator's, and that for electrons is the insulator's conduction edge less the channel's. By our own rule, the glass's valence edge passes over one filled level for every 20 anions, which in oxides usually puts it 0.2 to 0.7 eV under the highest, and with nitrogen can put it further. Its conduction edge passes over up to as many empty levels that are spread over fewer than ten atoms.", "run_times": ["r²SCAN and HSE06 on the channel's crystal in our DFT code (8 atoms): 8 s on 16 vCPUs (Intel Xeon).", "melt, quench and vibrations of the glass with PET-MAD, 6 runs (105 atoms): 1,373 to 2,282 s each on 4 vCPUs (AMD EPYC).", "r²SCAN relaxation of the glass in our DFT code, 6 runs (105 atoms): 150 to 548 s each on 16 vCPUs (AMD EPYC, Intel Xeon).", "levels of the glass in our DFT code, once with HSE06 and twice with dielectric-dependent PBE0, 6 runs (105 atoms): 307 to 929 s each on 16 vCPUs (AMD EPYC, Intel Xeon).", "melt and quench of the insulator on the channel with PET-MAD, 10 runs (280 atoms): 977 to 1,417 s each on 16 vCPUs (AMD EPYC, Intel Xeon).", "r²SCAN relaxation of the stack in our DFT code, 10 runs (376 atoms): 235 to 572 s each on 16 vCPUs (AMD EPYC, Intel Xeon)."]}